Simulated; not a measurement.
{"formula": "LaAmCl6", "space_group": "P-6", "property": "band gap", "method": {"name": "HSE06, without phonons or spin–orbit coupling", "program": "our DFT code", "known_error": "We have no test on such magnets, and in our tests on four magnetic dioxides of actinides HSE06 missed the measured gap by 0.3 eV on average."}, "notes": ["The least direct gap is taken within one spin.", "With americium this gap may depend on the code: in our one test, of its diiodide, VASP's was 0.4 eV narrower than our DFT code's.", "Spin–orbit coupling, which is left out, splits a partly filled f shell, and may change this gap markedly.", "The remaining notes are on the crystal's structure and ground state.", "Nearly all the compounds of Am from which the hull is built are copies of like elements' compounds, so a missing competing phase is likelier than usual.", "A partly filled 5f shell has several states in r²SCAN, and a calculation can end in one that is up to 0.1 eV per atom above the lowest, with another gap and another ranking of the magnetic orders. In our tests against measurement, r²SCAN bound trivalent americium too weakly, by about 0.8 eV for each Am atom, and tetravalent by 0.4. So it can make americium divalent where it really isn't.", "The ground state's moments on americium are the spins alone, without the orbital moments that spin–orbit coupling brings. In trivalent americium, the usual kind, the orbital moment cancels the spin, so americium may really have no moment.", "r²SCAN puts the filled 5f levels of americium too high and the empty ones too low, so the real gap may be much wider than r²SCAN's, as it was by 1.5 to 2 eV in our tests of three dioxides.", "r²SCAN+rVV10 can choose the wrong magnetic order, or give one to a crystal that really has none."], "caution": "The crystal's structure or ground state is in some doubt; see the notes after the results.", "values": {"band_gap_eV": 2.83, "gap_type": "indirect", "valence_top_at": "M", "conduction_bottom_at": "L", "least_direct_gap_eV": 2.89, "least_direct_gap_at": "M", "band_gap_with_spin_orbit_eV": null}, "structure": {"cell": {"a": 7.402, "c": 4.302}, "sites": [["La", "1a", 0, 0, 0], ["Am", "1d", "1/3", "2/3", 0.5], ["Cl", "3j", 0.0562, 0.4233, 0], ["Cl", "3k", 0.2838, 0.2527, 0.5]], "relaxed_in": "r²SCAN+rVV10", "starting_structure": "a guess, made by putting other elements into another crystal's structure, with its cell estimated from like compounds, by learned potentials and a fit to DFT's volumes"}, "ground_state": {"method": "r²SCAN+rVV10", "program": "our DFT code", "energy_above_hull_meV_per_atom": 3, "band_gap_eV": 0.52, "band_gap_with_spin_orbit_eV": 0.38, "magnetic_order": "ferromagnetic", "kind_of_order_is_decided_in_this_method": false}, "notes_on_the_results": {"notes": ["Both edges belong to the majority spin.", "HSE06 with spin–orbit coupling isn't set up here for magnets. The change that the coupling makes in r²SCAN+rVV10 would leave a gap of 2.70 eV, but what it does to this partly filled shell there needn't hold in HSE06.", "The remaining notes are on the crystal's structure and ground state.", "The magnetic order is undecided, since the lowest states are too close to rank with confidence.", "A distortion to a lower symmetry strains the crystal by up to 0.4% and shifts atoms by up to 0.03 Å, which is averaged out in the structure that is given."]}, "run_times": {"this_property": ["Our DFT code, HSE06 single point with band energies, 2 runs (8 atoms, 45 k-points, bands at 11 k-points, spin-polarised): 4.3 to 6.2 min each on 16 vCPUs (Intel Xeon).", "Our DFT code, PBEsol+U single point, 2 runs (8 atoms, 12 k-points, spin-polarised): 12 to 13 s each on 4 vCPUs (Intel Xeon).", "Our DFT code, PBEsol+U search for the lowest filling of the orbitals (8 atoms, 12 k-points, spin-polarised, light settings): 27 s on 4 vCPUs (Intel Xeon).", "Together these used 2.9 vCPU-hours."]}}